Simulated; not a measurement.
{"material": "amorphous Si₀.₆Sr₀.₄O₁.₆ on GaN", "family": "amorphous insulators on GaN and silicon carbide", "design": {"channel": "GaN", "host": "Si", "guest": "Sr", "share": 0.4, "nitrogen": 0}, "what": "one cell of amorphous Si₀.₆Sr₀.₄O₁.₆", "formula": "Sr17O69Si26", "method": "Quenched from the melt with the learned potential PET-MAD, which also gave the vibrations, and relaxed with its cell in r²SCAN (our DFT code). The gap with vibrations is from one snapshot, so its difference from the gap at rest is noisy. A gap is at Γ. It passes over one filled level for every 20 anions, and up to as many empty ones that are spread over fewer than ten atoms. The optical permittivity is from r²SCAN in VASP.", "check_against_measurements": {"summary": "Barriers for holes were compared with 18 photoemission values from three groups, mostly of simple oxides on GaN. A change of insulator within one group's values was 0.63 eV off, against 1.03 eV for predicting no change, but among the metal oxides alone it was hardly better than predicting no change. Barriers for electrons failed the same check (1.6 eV off, no better than no change), and oxynitrides, the interface's own dipole and the other properties are unchecked.", "properties": {"barrier for holes": {"bar": "missed, with an error in a change of 0.63 eV, where 0.5 was allowed and predicting no change gives 1.03", "least_change_taken_as_resolved": "0.65 eV"}}, "failed": {"barrier for electrons": "an error in a change of 1.63 eV, against a bar of 0.50 and 1.60 for predicting no change"}}, "known_limit": "Against 12 measured cases on GaN and SiC, ten of this method's conduction edges were within about 0.8 eV, as often high as low. MgO's was about 3 eV too low, and that of an oxide of Al and Ti 1.5 eV too high. So a change in the barrier for electrons between insulators was no better than predicting none.", "caveats": ["By our own rule, a cell is partly crystallised if its cations' strongest Bragg peak is over half a perfect crystal's. Glassy ones have 0.15 to 0.4 of it, and some lie between.", "The hybrid's gaps of these glasses can miss those of real films by about 2 eV either way. Silica's is 9.9 eV against a measured 8.9 (Afanas'ev and Stesmans, 2000), and MgO's barriers on GaN are 2.3 eV for holes and 0.1 for electrons, against a measured 1.2 and 2.8 (Supardan and colleagues, 2019)."], "quench_ps": 14.4, "partly_crystallised": false, "density_g_cm3": 3.419, "optical_permittivity_zz": 2.588, "gap_ev": {"r2scan": 4.913, "hse06": 5.995, "dielectric_dependent_pbe0": 8.081, "dielectric_dependent_pbe0_with_vibrations": 7.772}, "cations": {"Si": {"anions_around": 4.038, "median_bond_angstrom": 1.635}, "Sr": {"anions_around": 6.941, "median_bond_angstrom": 2.612}}, "largest_force_left_ev_angstrom": 0.041, "structure_from_learned_potential": {"lattice_angstrom": [[11.83, 0.0, 0.0], [0.0, 11.83, 0.0], [0.0, 0.0, 11.83]], "sites_fractional": [["O", 0.5075, 0.3412, 0.6349], ["Si", 0.4725, 0.6079, 0.2365], ["Si", 0.1922, 0.1045, 0.9215], ["Si", 0.9328, 0.2799, 0.3286], ["Si", 0.7052, 0.8869, 0.8352], ["O", 0.5122, 0.9334, 0.2591], ["O", 0.9991, 0.3249, 0.215], ["O", 0.5024, 0.0313, 0.0579], ["Sr", 0.9471, 0.6879, 0.881], ["O", 0.4527, 0.7195, 0.9962], ["O", 0.4029, 0.8914, 0.8688], ["Sr", 0.2868, 0.5688, 0.0012], ["Si", 0.5441, 0.3887, 0.1198], ["O", 0.7057, 0.0299, 0.5813], ["O", 0.6627, 0.0914, 0.1921], ["O", 0.3228, 0.1424, 0.9525], ["O", 0.1755, 0.6716, 0.638], ["O", 0.4448, 0.6998, 0.7664], ["O", 0.3667, 0.6947, 0.2009], ["Si", 0.2256, 0.133, 0.6556], ["Sr", 0.1951, 0.2765, 0.1618], ["Sr", 0.9426, 0.01, 0.7389], ["Si", 0.1017, 0.8781, 0.0177], ["Si", 0.5133, 0.2464, 0.333], ["O", 0.1219, 0.8993, 0.1498], ["O", 0.4679, 0.2486, 0.8334], ["Sr", 0.9375, 0.4568, 0.5924], ["O", 0.1919, 0.6061, 0.3187], ["O", 0.7264, 0.3272, 0.8881], ["Si", 0.2019, 0.5472, 0.7006], ["O", 0.8191, 0.2221, 0.2746], ["Si", 0.0444, 0.7278, 0.6435], ["O", 0.1965, 0.0689, 0.3704], ["O", 0.3427, 0.5291, 0.6819], ["O", 0.45, 0.5085, 0.8879], ["O", 0.9723, 0.9032, 0.9673], ["Sr", 0.3592, 0.8844, 0.0827], ["O", 0.7985, 0.8348, 0.7557], ["Sr", 0.714, 0.8444, 0.2551], ["O", 0.1705, 0.5511, 0.832], ["Si", 0.6148, 0.426, 0.6215], ["O", 0.5285, 0.8964, 0.5899], ["Si", 0.8516, 0.8998, 0.0396], ["Si", 0.5292, 0.0478, 0.1876], ["O", 0.7591, 0.9543, 0.9455], ["O", 0.5739, 0.5352, 0.7027], ["O", 0.8234, 0.6286, 0.4736], ["O", 0.5131, 0.1186, 0.6527], ["Sr", 0.6472, 0.6445, 0.0238], ["Si", 0.7732, 0.423, 0.9739], ["O", 0.6235, 0.9837, 0.7804], ["O", 0.6656, 0.4313, 0.0691], ["O", 0.8583, 0.9651, 0.1551], ["O", 0.2871, 0.3556, 0.9701], ["O", 0.5726, 0.3399, 0.2444], ["Si", 0.802, 0.9775, 0.5019], ["Sr", 0.0134, 0.9725, 0.3098], ["O", 0.0066, 0.1756, 0.3786], ["O", 0.4631, 0.4997, 0.1443], ["O", 0.8988, 0.5288, 0.1905], ["O", 0.1302, 0.7469, 0.9937], ["O", 0.0047, 0.7637, 0.5156], ["O", 0.1437, 0.448, 0.6304], ["O", 0.0872, 0.4662, 0.074], ["Sr", 0.2981, 0.4274, 0.4801], ["O", 0.6008, 0.6499, 0.235], ["O", 0.7767, 0.0219, 0.3707], ["Si", 0.3034, 0.6787, 0.3328], ["Si", 0.4751, 0.7804, 0.8773], ["Si", 0.5875, 0.0028, 0.6466], ["O", 0.6267, 0.1863, 0.3879], ["O", 0.8967, 0.3762, 0.4123], ["O", 0.2793, 0.0164, 0.6196], ["O", 0.8868, 0.3705, 0.0313], ["O", 0.305, 0.7928, 0.4002], ["O", 0.727, 0.3609, 0.6695], ["Si", 0.4509, 0.5583, 0.7655], ["Sr", 0.7442, 0.4937, 0.3355], ["Si", 0.4539, 0.2332, 0.6957], ["Sr", 0.2698, 0.8473, 0.7232], ["O", 0.9099, 0.779, 0.3187], ["O", 0.1879, 0.2972, 0.3701], ["O", 0.4273, 0.2939, 0.4182], ["Sr", 0.0447, 0.6759, 0.1994], ["O", 0.1082, 0.1793, 0.9939], ["O", 0.1363, 0.1814, 0.5629], ["O", 0.7819, 0.8387, 0.4857], ["O", 0.7938, 0.5451, 0.9242], ["O", 0.4862, 0.291, 0.0424], ["O", 0.6162, 0.7875, 0.8718], ["Si", 0.3854, 0.2681, 0.9449], ["Si", 0.797, 0.2898, 0.7695], ["Si", 0.1421, 0.1815, 0.4224], ["Sr", 0.3765, 0.9742, 0.4342], ["O", 0.9212, 0.3418, 0.7647], ["O", 0.4545, 0.1482, 0.2517], ["O", 0.7887, 0.1562, 0.7755], ["O", 0.1626, 0.124, 0.7833], ["O", 0.8116, 0.7701, 0.0553], ["O", 0.4134, 0.5846, 0.3613], ["Si", 0.7243, 0.1328, 0.3078], ["Si", 0.8863, 0.745, 0.448], ["O", 0.9603, 0.6329, 0.6905], ["O", 0.1835, 0.9664, 0.9429], ["Si", 0.9671, 0.4307, 0.129], ["Sr", 0.6606, 0.7085, 0.6058], ["Sr", 0.0878, 0.3595, 0.8759], ["Sr", 0.6399, 0.1339, 0.9352], ["O", 0.32, 0.234, 0.6696], ["O", 0.927, 0.0016, 0.5365], ["O", 0.0587, 0.8343, 0.7269], ["O", 0.6363, 0.4837, 0.5041]]}, "structure_after_r2scan": {"lattice_angstrom": [[11.547, 0.28, -0.026], [0.28, 12.088, 0.074], [-0.026, 0.074, 11.573]], "sites_fractional": [["O", 0.4889, 0.3184, 0.5971], ["Si", 0.4775, 0.6249, 0.2295], ["Si", 0.1988, 0.109, 0.9322], ["Si", 0.9079, 0.2953, 0.3194], ["Si", 0.7296, 0.8767, 0.8328], ["O", 0.4924, 0.9573, 0.2536], ["O", 0.9844, 0.3459, 0.2125], ["O", 0.5093, 0.0167, 0.034], ["Sr", 0.9942, 0.6834, 0.8902], ["O", 0.5052, 0.7081, 0.0116], ["O", 0.4174, 0.8277, 0.8409], ["Sr", 0.267, 0.5692, 0.0324], ["Si", 0.5284, 0.4178, 0.0587], ["O", 0.674, 0.0471, 0.5793], ["O", 0.6484, 0.1002, 0.1775], ["O", 0.331, 0.1507, 0.9465], ["O", 0.1813, 0.6299, 0.6218], ["O", 0.5286, 0.6367, 0.7879], ["O", 0.3661, 0.7176, 0.2097], ["Si", 0.2026, 0.1164, 0.6542], ["Sr", 0.2056, 0.2642, 0.1939], ["Sr", 0.9808, 0.9814, 0.7251], ["Si", 0.1176, 0.8906, 0.0353], ["Si", 0.4849, 0.2727, 0.2681], ["O", 0.1188, 0.908, 0.1716], ["O", 0.3805, 0.301, 0.7999], ["Sr", 0.9888, 0.4268, 0.5721], ["O", 0.198, 0.6245, 0.334], ["O", 0.7483, 0.3101, 0.8735], ["Si", 0.2165, 0.5294, 0.7208], ["O", 0.7976, 0.2345, 0.263], ["Si", 0.053, 0.702, 0.6422], ["O", 0.1951, 0.1189, 0.3688], ["O", 0.3601, 0.5288, 0.7216], ["O", 0.4532, 0.4881, 0.9378], ["O", 0.9922, 0.9225, 0.9705], ["Sr", 0.3794, 0.8679, 0.0555], ["O", 0.8357, 0.8311, 0.759], ["Sr", 0.6974, 0.866, 0.2667], ["O", 0.1668, 0.5527, 0.8478], ["Si", 0.6117, 0.3803, 0.6306], ["O", 0.4713, 0.9534, 0.6027], ["Si", 0.8717, 0.9006, 0.0432], ["Si", 0.5142, 0.0567, 0.1633], ["O", 0.7669, 0.94, 0.9512], ["O", 0.5769, 0.4313, 0.7575], ["O", 0.8128, 0.6471, 0.4839], ["O", 0.5216, 0.1366, 0.7265], ["Sr", 0.7112, 0.6464, 0.0526], ["Si", 0.7738, 0.4241, 0.9386], ["O", 0.6322, 0.9629, 0.7791], ["O", 0.6623, 0.4484, 0.0252], ["O", 0.8537, 0.9651, 0.1598], ["O", 0.2741, 0.3574, 0.0049], ["O", 0.5622, 0.3479, 0.1848], ["Si", 0.7789, 0.9947, 0.5046], ["Sr", 0.9951, 0.9895, 0.318], ["O", 0.9863, 0.1922, 0.3756], ["O", 0.4633, 0.5224, 0.141], ["O", 0.8599, 0.5419, 0.1874], ["O", 0.158, 0.7624, 0.0131], ["O", 0.997, 0.7659, 0.5276], ["O", 0.1775, 0.4163, 0.6677], ["O", 0.0647, 0.5121, 0.0847], ["Sr", 0.3029, 0.4455, 0.4699], ["O", 0.6062, 0.6684, 0.239], ["O", 0.7481, 0.0456, 0.3716], ["Si", 0.312, 0.6927, 0.3466], ["Si", 0.5175, 0.7412, 0.8783], ["Si", 0.5683, 0.0185, 0.6651], ["O", 0.5848, 0.2142, 0.357], ["O", 0.8686, 0.3857, 0.4092], ["O", 0.2104, 0.9908, 0.6182], ["O", 0.8919, 0.3938, 0.0151], ["O", 0.317, 0.794, 0.4323], ["O", 0.7177, 0.2899, 0.6522], ["Si", 0.4754, 0.5146, 0.8033], ["Sr", 0.7183, 0.5195, 0.3621], ["Si", 0.4276, 0.2345, 0.6877], ["Sr", 0.3075, 0.8179, 0.6635], ["O", 0.898, 0.7953, 0.3287], ["O", 0.1408, 0.3353, 0.4191], ["O", 0.374, 0.334, 0.3198], ["Sr", 0.0317, 0.6903, 0.2112], ["O", 0.1128, 0.1826, 0.0082], ["O", 0.1008, 0.182, 0.5779], ["O", 0.7647, 0.8592, 0.4917], ["O", 0.795, 0.5403, 0.8761], ["O", 0.4977, 0.2942, 0.995], ["O", 0.6568, 0.7699, 0.8695], ["Si", 0.3687, 0.2798, 0.9401], ["Si", 0.8148, 0.2569, 0.7548], ["Si", 0.1152, 0.2076, 0.4386], ["Sr", 0.3587, 0.9907, 0.4242], ["O", 0.9284, 0.326, 0.7379], ["O", 0.43, 0.1661, 0.1984], ["O", 0.8269, 0.1278, 0.7827], ["O", 0.1644, 0.1275, 0.792], ["O", 0.8713, 0.767, 0.0586], ["O", 0.4265, 0.5965, 0.3622], ["Si", 0.6976, 0.1526, 0.2961], ["Si", 0.871, 0.7621, 0.4603], ["O", 0.9654, 0.6111, 0.6877], ["O", 0.2052, 0.9757, 0.9655], ["Si", 0.949, 0.4545, 0.1282], ["Sr", 0.7434, 0.6293, 0.6871], ["Sr", 0.0793, 0.3554, 0.8815], ["Sr", 0.6535, 0.126, 0.929], ["O", 0.3208, 0.1806, 0.6223], ["O", 0.9098, 0.0132, 0.5309], ["O", 0.0889, 0.7929, 0.734], ["O", 0.6413, 0.4806, 0.5494]]}, "run_times": ["r²SCAN and HSE06 on the channel's crystal in our DFT code (4 atoms): 11 s on 16 vCPUs (Intel Xeon).", "melt, quench and vibrations of the glass with PET-MAD, 6 runs (112 atoms): 1,061 to 1,990 s each on 4 vCPUs (AMD EPYC, Intel Xeon).", "r²SCAN relaxation of the glass in our DFT code, 6 runs (112 atoms): 178 to 519 s each on 16 vCPUs (AMD EPYC, Intel Xeon).", "levels of the glass in our DFT code, once with HSE06 and twice with dielectric-dependent PBE0, 6 runs (112 atoms): 252 to 807 s each on 16 vCPUs (AMD EPYC).", "melt and quench of the insulator on the channel with PET-MAD, 10 runs (294 atoms): 1,393 to 2,003 s each on 16 vCPUs (AMD EPYC).", "r²SCAN relaxation of the stack in our DFT code, 10 runs (384 atoms): 543 to 762 s each on 16 vCPUs (AMD EPYC, Intel Xeon)."]}